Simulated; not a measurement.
{"formula": "Sr2HfSnO6", "space_group": "Fm-3m", "property": "relaxed structure and formation energy", "method": {"name": "r²SCAN", "program": "dft", "known_error": "On oxides and halides in our tests, it missed measured formation enthalpies by 0.07 eV per atom and volumes by 1% on average. Its competing phases and elements may have used any of our builds. Put on one zero, their energies agreed within 0.13 meV per atom in nine of ten, but about one magnetic run in fifty ended in another state."}, "notes": ["A learned potential took the relaxation's first steps, and DFT finished it. No distortion of lower symmetry was looked for, except any that an order of spins or orbitals brings, so the crystal may be unstable against one.", "The values with spin–orbit coupling rest on a further run, with no atom moved. All the others leave it out.", "The hull is built from a list of measured and predicted phases of these elements, in the same method. Most of those were relaxed by a learned potential and then loosely by DFT, which in a few left the potential's cell as it was.", "In our tests the cohesive energies of 22 transition metals missed by 0.4 eV per atom on average, and a compound carries its elements' errors in proportion.", "The relaxed crystal is itself among the listed phases, one from the Materials Project.", "The gap in r²SCAN is typically 20 to 30% too narrow, by our tests."], "values": {"formation_energy_eV_per_atom": -3.05, "energy_above_hull_meV_per_atom": 29, "cohesive_energy_eV_per_atom": 6.08, "band_gap_eV": 4.86, "gap_is_direct": true, "least_direct_gap_eV": 4.86, "density_g_per_cm3": 6.91, "volume_Å3_per_atom": 13.66, "magnetic_order": "none", "formation_energy_with_spin_orbit_eV_per_atom": -3.046, "band_gap_with_spin_orbit_eV": 4.86, "least_direct_gap_with_spin_orbit_eV": 4.86, "dimensions_of_bonding": 3, "is_polar": false, "nearest_neighbours_Å": {"Sn–O": 2.04, "Hf–O": 2.05, "Sr–O": 2.89}, "neighbours": {"Sr": "12 O at 2.89 Å [SrO₁₂ cuboctahedron]", "Hf": "6 O at 2.05 Å [HfO₆ octahedron]", "Sn": "6 O at 2.04 Å [SnO₆ octahedron]", "O": "1 Sn at 2.04 Å, 1 Hf at 2.05 Å (Sn–O–Hf 180°) and 4 Sr at 2.89 Å"}, "shortest_distances_of_other_pairs_Å": {"Sr–Hf": 3.54, "Sr–Sn": 3.54}, "lowest_mixture_of_other_formulas": [{"formula": "Sr4Hf3SnO12", "space_group": "P-1", "share_of_atoms": 0.667, "formation_energy_eV_per_atom": -3.365, "structure_is_by_analogy": true}, {"formula": "SrSnO3", "space_group": "Pnma", "share_of_atoms": 0.333, "formation_energy_eV_per_atom": -2.482, "structure_is_from": "the Materials Project"}], "energy_above_that_mixture_meV_per_atom": 21}, "structure": {"cell": {"a": 8.175}, "sites": [["Sr", "8c", 0.25, 0.25, 0.25], ["Hf", "4a", 0, 0, 0], ["Sn", "4b", 0.5, 0.5, 0.5], ["O", "24e", 0.251, 0, 0]], "relaxed_in": "r²SCAN", "before_relaxation": {"source": "a calculated one from the Alexandria database", "space_group": "Fm-3m", "cell": {"a": 8.247}, "sites": [["Sr", "8c", 0.25, 0.25, 0.25], ["Hf", "4a", 0, 0, 0], ["Sn", "4b", 0.5, 0.5, 0.5], ["O", "24e", 0.25, 0, 0]]}}, "notes_on_the_results": {"notes": ["Through its 12 O, Sr shares faces with 6 Sr, 4 Hf and 4 Sn, and corners with 12 Sr. Through its 6 O, Hf shares faces with 8 Sr, and corners with 6 Sn. Through its 6 O, Sn shares faces with 8 Sr, and corners with 6 Hf.", "The formation energy is relative to fcc Sr (ferromagnetic in r²SCAN, unlike the real metal; the moments lower that metal by about 8 meV per Sr atom), hcp Hf, grey Sn and O₂ molecules.", "The crystal lies 29 meV per atom above another structure of this formula, one from Alexandria in space group P2_1/c. That structure has a formation energy of −3.079 eV per atom and 13.5 Å³ per atom, and is listed with 20 atoms in its primitive cell. On its own mesh of k-points, that structure's gap is 5.0 eV in r²SCAN.", "No moments survive from a start with parallel spins.", "The band gap is direct, at Γ."]}, "run_times": {"relaxation_and_ground_state": ["The learned potential PET-MAD, first guess at the structure, which DFT may not use (10 atoms): 19 s on 4 vCPUs (AMD EPYC).", "r²SCAN single point, 3 runs (10 atoms): from 5 s (4×4×4 k-mesh) to 8 s (4×4×4 k-mesh, spin-polarised) on 4 vCPUs (AMD EPYC), summing to 20 s.", "r²SCAN relaxation (10 atoms, 4×4×4 k-mesh, 4 steps): 8 s on 4 vCPUs (AMD EPYC).", "r²SCAN single point with band energies, 2 runs (10 atoms, 4×4×4 k-mesh): 5 s (bands at 2 k-points) and 7 s (bands at 32 k-points) on 4 vCPUs (AMD EPYC).", "r²SCAN+SOC single point with band energies (10 atoms, 4×4×4 k-mesh, bands at 7 k-points): 11 s on 4 vCPUs (AMD EPYC).", "Together these used 4.7 vCPU-minutes."]}}